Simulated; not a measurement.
{"formula": "InGa2PaBr8", "space_group": "P2/m", "property": "band gap", "method": {"name": "HSE06, without phonons or spin–orbit coupling, but for the values that name the coupling", "program": "dft", "known_error": "In our three tests on gaps that end in an empty f level, HSE06 without spin–orbit coupling lay 0 to 1.1 eV above the measured optical gap."}, "notes": ["The change that spin–orbit coupling makes to the gap is from HSE06 made self-consistent with it.", "Coordinates of k are in the reciprocal axes of the conventional cell.", "The remaining notes are on the crystal's structure and ground state.", "Few compounds of Pa have been made, so a missing competing phase is likelier than usual."], "values": {"band_gap_eV": 1.69, "gap_type": "indirect, but nearly direct", "valence_top_at": "zone-boundary point k = (0, 0.5, 0)", "conduction_bottom_at": "zone-boundary point k = (0.5, 0, 0.5)", "least_direct_gap_eV": 1.7, "least_direct_gap_at": "zone-boundary point k = (0, 0.5, 0)", "band_gap_with_spin_orbit_eV": 1.47, "gap_type_with_spin_orbit": "direct, or nearly so", "least_direct_gap_with_spin_orbit_eV": 1.47}, "structure": {"cell": {"a": 6.634, "b": 9.108, "c": 7.244, "beta": 89.91}, "sites": [["In", "1a", 0, 0, 0], ["Ga", "2l", 0.5, 0.2209, 0.5], ["Pa", "1b", 0, 0.5, 0], ["Br", "2m", 0.2654, 0, 0.3564], ["Br", "2n", 0.2126, 0.5, 0.3161], ["Br", "4o", 0.2456, 0.2843, 0.8656]], "relaxed_in": "r²SCAN+rVV10", "starting_structure": "a calculated one from the Alexandria database"}, "ground_state": {"method": "r²SCAN+rVV10", "program": "dft", "energy_above_hull_meV_per_atom": 112, "band_gap_eV": 0.82, "band_gap_with_spin_orbit_eV": 0.65, "magnetic_order": "none"}, "run_times": {"this_property": ["HSE06 single point with band energies (12 atoms, 32 k-points, bands at 3 k-points): 2.1 min on 32 vCPUs (Intel Xeon).", "HSE06 single point with band energies (12 atoms, 8 k-points, bands at 1 k-point): 67 s on 16 vCPUs (Intel Xeon).", "HSE06+SOC single point with band energies (12 atoms, 8 k-points, bands at 1 k-point): 8.3 min on 16 vCPUs (Intel Xeon).", "Together these used 3.6 vCPU-hours."]}}